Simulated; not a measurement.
{"formula": "CrVS3", "space_group": "R-3", "property": "orbital make-up of the electronic states", "method": {"name": "r²SCAN, with Löwdin's projections of the states", "program": "our DFT code", "known_error": "In our tests on 61 crystals, our DFT code and VASP agreed within 0.05 eV on a centre and 1 point on a share nine times in ten, but another choice of orbitals often changes a share by 10 to 60% of itself, and typically moves a centre by 0.1 eV, or by 0.3 for an early metal's d and 0.7 for a metal's p."}, "notes": ["Our DFT code projects the states on free atoms' orbitals, made orthogonal by Löwdin's method, and our own script averages over energy, so counts and shares are approximate.", "A shell's centre is the mean energy of the middle 80% of its filled states, over all its element's atoms, and its marks are the means around their 10% and 90% points. Its count includes its share of the bonds, so a formally empty shell has one too.", "Energies are from the valence-band top, and states are counted down to −17 eV. A shell may have gaps between its marks, so its centre is a mean and needn't be a level. Weight in a distant band can pull a mark far out, and the centre too.", "The shares of the highest filled and the lowest empty state are means over any states that are degenerate with them. Those within 0.3 eV can differ, since a flatter band nearby can outweigh that state.", "The rest of the states lies in shells that aren't named, such as most elements' outer s, or in no orbital, as between the atoms. Most metals' empty p shells aren't projected on, so their neighbours' counts and shares take in part of that weight.", "The remaining notes are on the crystal's structure and ground state.", "r²SCAN can choose the wrong magnetic order, or give one to a crystal that really has none."], "caution": "The crystal's structure or ground state is in some doubt; see the notes after the results.", "values": {"filled_shells": {"Cr 3d": {"electrons_per_atom": 4.7, "centre_eV": -2.55, "lower_mark_eV": -5.9, "upper_mark_eV": -0.9}, "V 3d": {"electrons_per_atom": 3.7, "centre_eV": -2.08, "lower_mark_eV": -5.8, "upper_mark_eV": -0.3}, "S 3p": {"electrons_per_atom": 4.7, "centre_eV": -3.43, "lower_mark_eV": -5.5, "upper_mark_eV": -1.2}}, "shares_within_0.3_eV_of_the_valence_band_top_percent": {"V 3d": 54, "S 3p": 33, "Cr 3d": 10, "the rest": 3}, "shares_within_0.3_eV_of_the_conduction_band_bottom_percent": {"V 3d": 71, "S 3p": 17, "Cr 3d": 9, "the rest": 3}, "shares_of_the_highest_filled_state_percent": {"V 3d": 47, "S 3p": 41, "Cr 3d": 9, "the rest": 3}, "shares_of_the_lowest_empty_state_percent": {"V 3d": 71, "Cr 3d": 14, "S 3p": 12, "the rest": 4}}, "structure": {"cell": {"a": 5.99, "c": 16.458}, "sites": [["Cr", "6c", 0, 0, 0.1583], ["V", "6c", 0, 0, 0.3402], ["S", "18f", -0.0153, 0.3344, 0.5822]], "relaxed_in": "r²SCAN", "starting_structure": "a calculated one from the Alexandria database"}, "ground_state": {"method": "r²SCAN", "program": "our DFT code", "energy_above_hull_meV_per_atom": 31, "magnetic_order": "antiferromagnetic"}, "notes_on_the_results": {"notes": ["The remaining notes are on the crystal's structure and ground state.", "Another structure of this formula, one from Alexandria in space group P2_1/m, lies 20 meV per atom below the crystal.", "In its magnetic order, a distortion strains the crystal by up to 1.6% and shifts atoms by up to 0.08 Å, which is averaged out in the structure that is given.", "Without a U, the gap in r²SCAN of a compound with moments on an open d shell can be several times too narrow."]}, "run_times": {"this_property": ["Our DFT code, r²SCAN single point with density of states (20 atoms, 108 k-points, 660-point k-mesh for the density of states, spin-polarised): 2.9 min on 16 vCPUs (AMD EPYC)."]}}